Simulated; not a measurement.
{"material": "amorphous SiO₂/largely crystalline HfO₂ with an oxide layer of 50% Dy and 50% Lu", "family": "dipole layers between amorphous silica and largely crystalline hafnia", "design": {"dopant": "Lu", "codopant": "Dy", "share": 50}, "added_cations_1e14_per_cm2": {"Dy": 3.63, "Lu": 3.63}, "method": "Learned potentials made this structure. NEP89 quenched the two films, and PET-MAD relaxed them, and then, with every mass set to 25 u, melted the middle of the stack at 5000 K, held it at 3200 K for 4.5 ps, cooled it to 1400 K in 9 ps and then to 100 K, and relaxed it. r²SCAN in our DFT code at 500 eV (PAW, Γ point, dipole correction) then relaxed it for up to 12 steps, towards 0.12 eV/Å. Atoms tagged 0 stayed where the potentials put them, and those tagged 2 moved as one body. The undoped stacks' and crystalline oxides' values were calculated beforehand in our DFT code, with the same PAW files. A threshold shift is the vacuum step of a blank, which is the same stack with a layer of HfO₂, less this stack's. The learned potential is poor for open 4f shells, so it melted Y in place of Dy, and only the DFT relaxation tells the two apart. There Dy is trivalent, with its 4f electrons held in the core, so their levels are left out of the gap.", "check_against_measurements": "This method missed its check: for six elements, differences between mean shifts were 0.32 V off, where 0.25 was allowed and predicting no change gives 0.44. That supports a large change's direction, and not its size. The other quantities are unchecked. Measured with Dy alone, in other stacks: about −0.25 V from a 1 nm cap, of which an unknown share reached the interface (Van Elshocht et al., Journal of Vacuum Science and Technology B 27, 209, 2009). No measured shift was compared for Lu.", "limits": "There is no silicon channel, gate metal or fixed charge, and the layer was put at the interface by hand. The potentials have no explicit long-range electrostatics. PET-MAD's energies favour large dipoles more than r²SCAN's do, so it probably exaggerates differences between layers. The slab's free faces can set its gap. The melt's height is fixed by an assumed volume for each oxide, which the added thickness mostly repeats.", "note": "This is one small glass. Its step scatters from glass to glass by 0.6 to 1.2 V, depending on the layer, so only the mean of many is a prediction. A state's shares are as our DFT code divides it among the atoms, and another division would give other shares.", "caution": "Some of these results are doubtful; see the notes after them.", "zero_of_the_shifts": "The blank only adds HfO₂ to HfO₂, which should shift nothing, yet its vacuum step lies 0.26 ± 0.05 V from that of the stack with no layer, for an unknown cause. So the zero of these shifts is unsure by about that much, and those from the blank were mostly more negative than the measured ones.", "threshold_shift_of_all_cells_V": {"mean": -0.386, "standard_error": 0.072, "cells": 128, "mean_from_the_stack_with_no_layer": -0.121}, "r2SCAN": {"vacuum_step_hafnia_less_silica_eV": -1.336, "slab_gap_eV": 4.162, "highest_filled_state_shares": {"Si": 0.04, "O": 0.93, "Hf": 0.0, "Dy": 0.01, "Lu": 0.02}, "lowest_empty_state_shares": {"Si": 0.0, "O": 0.46, "Hf": 0.53, "Dy": 0.0, "Lu": 0.01}, "threshold_shift_V": -0.204, "largest_force_left_eV_per_angstrom": 0.092, "dopants": {"Dy": {"effective_coordination_number": 5.26, "oxygen_bond_angstrom": 2.228, "share_of_its_oxygens_on_Si": 0.68, "share_of_its_oxygens_on_Hf": 0.47}, "Lu": {"effective_coordination_number": 5.07, "oxygen_bond_angstrom": 2.211, "share_of_its_oxygens_on_Si": 0.48, "share_of_its_oxygens_on_Hf": 0.57}}, "Si_O_Si_bridges": 39, "oxygens_on_one_Si": 18, "O_O_bonds": 0}, "structure_from_the_learned_potentials": {"cell_angstrom": [10.5, 10.5, 30.0], "elements": "Si O Si O O O O Si Si Si O Si Si O O O O O Si O O O Si Si O O Si O O Si Si O Si O O O O O Si O O Si O O O O O Si Si O O O O Si Si O O O O O O Si Si O O O O Si O Si O O O Hf Hf O Hf Hf O Hf Hf O O O O O O O O O Hf Hf Hf O O O O O O O Hf Hf Hf Hf O O O O Hf O O O Hf O O Hf O O O O O Hf O O O O O Hf O O O O Hf O Hf Hf Hf Hf O O O O O Hf O O O Dy O O O Lu Lu O Dy O Dy Dy O Lu Lu O O O", "tags": "11111001000011011001110101010110000100111000010100101100000111001011101122211121121121111122211112121112121211111212221211212212111211111211122111111111111111111111", "positions_angstrom": [[6.231, 6.873, 9.868], [8.689, 10.347, 17.058], [1.064, 3.643, 10.987], [0.535, 9.163, 16.18], [7.069, 0.679, 9.75], [4.228, 0.771, 6.344], [3.615, 0.023, 8.699], [0.456, 6.602, 10.421], [8.544, 1.323, 6.46], [1.654, 8.799, 6.964], [7.317, 7.693, 6.442], [6.32, 3.353, 6.496], [6.369, 5.854, 12.679], [6.917, 2.966, 10.846], [10.498, 6.438, 8.886], [6.329, 5.771, 11.075], [7.202, 4.467, 13.11], [3.289, 8.769, 6.795], [4.272, 9.977, 7.314], [6.604, 8.287, 10.619], [0.22, 8.601, 19.838], [10.051, 7.574, 11.272], [1.027, 1.058, 6.176], [6.215, 2.082, 9.572], [3.034, 5.487, 8.361], [0.568, 0.026, 12.569], [7.544, 6.204, 7.084], [2.053, 7.131, 10.349], [8.376, 9.32, 8.324], [0.271, 0.852, 11.246], [6.571, 3.042, 12.423], [3.107, 3.1, 7.47], [0.102, 6.146, 7.306], [7.594, 2.522, 5.912], [7.888, 10.376, 6.044], [7.292, 1.922, 13.43], [9.104, 5.886, 6.777], [1.35, 9.315, 8.506], [10.193, 0.023, 16.464], [9.656, 0.065, 10.363], [0.493, 5.157, 11.233], [2.081, 4.222, 8.006], [1.308, 1.248, 7.781], [0.946, 4.78, 6.998], [2.177, 1.953, 5.397], [8.523, 10.022, 13.964], [8.712, 1.345, 8.105], [6.014, 8.563, 12.129], [7.343, 9.203, 7.044], [6.665, 4.953, 6.504], [4.731, 1.907, 10.09], [1.139, 9.95, 5.917], [10.427, 2.441, 11.19], [3.37, 6.199, 9.788], [8.544, 0.18, 9.228], [5.803, 9.532, 7.436], [6.145, 2.661, 7.975], [0.892, 7.412, 6.656], [7.179, 6.339, 8.663], [4.985, 3.105, 12.796], [1.463, 3.641, 9.399], [7.145, 0.273, 13.856], [2.012, 0.276, 8.892], [4.918, 3.121, 5.659], [5.009, 5.787, 13.592], [10.025, 1.533, 5.815], [1.754, 0.739, 10.418], [8.502, 7.004, 16.075], [3.598, 5.403, 11.142], [3.613, 2.255, 6.17], [4.696, 7.06, 9.384], [4.475, 8.222, 12.348], [2.088, 9.645, 22.754], [9.094, 7.974, 23.884], [0.355, 5.537, 22.276], [0.623, 5.952, 20.201], [9.044, 2.564, 21.721], [4.416, 1.145, 15.58], [9.103, 4.548, 22.781], [5.116, 3.71, 17.447], [5.455, 7.02, 19.726], [7.344, 6.729, 24.012], [5.477, 2.547, 19.517], [7.375, 1.29, 21.539], [5.592, 1.581, 23.458], [2.14, 7.435, 17.966], [3.984, 8.429, 19.742], [3.781, 2.249, 17.465], [2.2, 3.21, 12.034], [3.731, 0.611, 13.774], [3.835, 0.246, 23.291], [7.336, 0.245, 23.302], [5.591, 7.982, 23.877], [7.396, 6.148, 20.307], [9.204, 2.774, 19.566], [0.338, 1.13, 17.565], [0.154, 0.926, 15.17], [3.846, 9.168, 24.594], [7.506, 5.703, 15.848], [9.094, 1.578, 23.474], [6.96, 9.439, 17.536], [0.887, 2.662, 16.138], [3.85, 1.247, 19.219], [3.854, 5.54, 22.274], [3.719, 6.055, 20.304], [2.093, 1.582, 23.456], [9.176, 5.214, 18.813], [2.083, 7.075, 22.077], [7.544, 4.165, 19.171], [3.915, 1.108, 21.37], [9.81, 3.556, 15.517], [7.494, 8.533, 19.233], [2.159, 2.681, 21.759], [5.605, 4.554, 22.771], [7.124, 3.312, 17.386], [0.333, 0.244, 23.301], [5.585, 7.074, 22.072], [3.844, 6.727, 24.015], [6.338, 10.07, 12.602], [0.34, 9.164, 24.602], [5.193, 10.465, 17.908], [3.554, 8.924, 17.592], [7.334, 9.166, 24.603], [1.225, 4.019, 17.565], [2.104, 4.552, 22.773], [0.345, 6.723, 24.021], [7.337, 3.724, 21.161], [7.359, 5.538, 22.274], [0.382, 3.633, 21.306], [5.402, 2.998, 15.458], [4.311, 5.102, 16.213], [5.593, 9.646, 22.742], [3.805, 4.162, 14.416], [9.217, 7.295, 17.51], [0.285, 4.07, 19.246], [9.136, 7.291, 19.522], [5.611, 2.633, 21.682], [2.09, 7.977, 23.883], [2.517, 10.183, 18.97], [5.759, 5.214, 18.693], [0.197, 1.081, 21.454], [9.097, 7.07, 22.076], [9.088, 9.641, 22.757], [2.127, 7.549, 19.967], [1.999, 2.209, 19.734], [3.021, 10.46, 16.31], [7.313, 8.171, 15.977], [9.776, 8.449, 13.179], [5.376, 7.819, 17.712], [9.668, 7.024, 14.952], [2.64, 2.675, 15.077], [2.932, 6.809, 12.639], [7.795, 3.642, 15.345], [3.852, 3.616, 21.38], [3.597, 1.643, 11.798], [6.237, 0.236, 15.232], [1.869, 10.099, 14.421], [5.393, 6.935, 15.641], [6.91, 7.388, 13.049], [1.388, 7.087, 15.74], [0.611, 0.304, 19.503], [2.383, 5.548, 14.337], [3.467, 7.974, 15.713], [1.425, 8.068, 13.713]]}, "structure_after_r2SCAN": {"cell_angstrom": [10.5, 10.5, 30.0], "elements": "Si O Si O O O O Si Si Si O Si Si O O O O O Si O O O Si Si O O Si O O Si Si O Si O O O O O Si O O Si O O O O O Si Si O O O O Si Si O O O O O O Si Si O O O O Si O Si O O O Hf Hf O Hf Hf O Hf Hf O O O O O O O O O Hf Hf Hf O O O O O O O Hf Hf Hf Hf O O O O Hf O O O Hf O O Hf O O O O O Hf O O O O O Hf O O O O Hf O Hf Hf Hf Hf O O O O O Hf O O O Dy O O O Lu Lu O Dy O Dy Dy O Lu Lu O O O", "tags": "11111001000011011001110101010110000100111000010100101100000111001011101122211121121121111122211112121112121211111212221211212212111211111211122111111111111111111111", "positions_angstrom": [[6.221, 6.967, 9.796], [8.962, 10.541, 16.843], [1.035, 3.704, 10.981], [0.785, 9.325, 16.028], [7.082, 0.687, 9.761], [4.228, 0.771, 6.344], [3.615, 0.023, 8.699], [0.465, 6.645, 10.406], [8.544, 1.323, 6.46], [1.654, 8.799, 6.964], [7.317, 7.693, 6.442], [6.32, 3.353, 6.496], [6.519, 5.983, 12.56], [6.994, 3.056, 10.717], [10.498, 6.438, 8.886], [6.36, 5.869, 10.987], [7.341, 4.59, 12.949], [3.289, 8.769, 6.795], [4.272, 9.977, 7.314], [6.626, 8.388, 10.502], [0.493, 8.834, 19.597], [10.066, 7.665, 11.198], [1.027, 1.058, 6.176], [6.251, 2.098, 9.546], [3.034, 5.487, 8.361], [0.735, 0.056, 12.492], [7.544, 6.204, 7.084], [2.072, 7.149, 10.328], [8.376, 9.32, 8.324], [0.313, 0.91, 11.217], [6.669, 3.167, 12.288], [3.107, 3.1, 7.47], [0.102, 6.146, 7.306], [7.594, 2.522, 5.912], [7.888, 10.376, 6.044], [7.411, 2.06, 13.282], [9.104, 5.886, 6.777], [1.35, 9.315, 8.506], [10.467, 0.209, 16.238], [9.672, 0.107, 10.365], [0.458, 5.21, 11.217], [2.081, 4.222, 8.006], [1.308, 1.248, 7.781], [0.946, 4.78, 6.998], [2.177, 1.953, 5.397], [8.738, 10.246, 13.828], [8.712, 1.345, 8.105], [6.129, 8.692, 12.032], [7.343, 9.203, 7.044], [6.665, 4.953, 6.504], [4.776, 1.93, 10.078], [1.139, 9.95, 5.917], [10.419, 2.486, 11.208], [3.388, 6.233, 9.749], [8.544, 0.18, 9.228], [5.803, 9.532, 7.436], [6.145, 2.661, 7.975], [0.892, 7.412, 6.656], [7.179, 6.339, 8.663], [5.094, 3.259, 12.68], [1.446, 3.665, 9.396], [7.33, 0.423, 13.725], [2.012, 0.276, 8.892], [4.918, 3.121, 5.659], [5.164, 5.932, 13.462], [10.025, 1.533, 5.815], [1.776, 0.838, 10.375], [8.699, 7.182, 15.844], [3.672, 5.451, 11.096], [3.613, 2.255, 6.17], [4.684, 7.137, 9.321], [4.594, 8.376, 12.304], [2.45, 9.889, 22.49], [9.456, 8.218, 23.62], [0.717, 5.781, 22.012], [1.066, 6.151, 19.954], [9.406, 2.816, 21.466], [4.636, 1.355, 15.452], [9.466, 4.792, 22.518], [5.456, 3.937, 17.285], [5.81, 7.285, 19.448], [7.707, 6.973, 23.748], [5.768, 2.77, 19.274], [7.739, 1.519, 21.273], [5.954, 1.826, 23.195], [2.419, 7.633, 17.76], [4.311, 8.672, 19.494], [4.051, 2.525, 17.275], [2.184, 3.312, 12.022], [4.001, 0.717, 13.66], [4.197, 0.49, 23.027], [7.698, 0.49, 23.039], [5.954, 8.226, 23.614], [7.755, 6.396, 20.059], [9.592, 2.999, 19.314], [0.594, 1.357, 17.308], [0.476, 1.057, 14.932], [4.209, 9.412, 24.33], [7.706, 5.889, 15.612], [9.457, 1.822, 23.211], [7.193, 9.683, 17.232], [1.104, 2.845, 15.824], [4.142, 1.462, 18.973], [4.217, 5.785, 22.011], [4.088, 6.304, 20.049], [2.456, 1.826, 23.193], [9.582, 5.456, 18.626], [2.445, 7.319, 21.814], [7.949, 4.417, 18.918], [4.242, 1.351, 21.113], [10.028, 3.693, 15.156], [7.714, 8.742, 18.949], [2.511, 2.931, 21.51], [5.967, 4.798, 22.508], [7.472, 3.53, 17.175], [0.696, 0.488, 23.038], [5.947, 7.318, 21.808], [4.206, 6.971, 23.751], [6.514, 10.173, 12.515], [0.702, 9.408, 24.339], [5.417, 10.711, 17.672], [3.794, 9.14, 17.374], [7.696, 9.411, 24.339], [1.439, 4.258, 17.214], [2.466, 4.796, 22.509], [0.707, 6.967, 23.757], [7.693, 3.96, 20.892], [7.722, 5.782, 22.01], [0.729, 3.871, 21.084], [5.675, 3.2, 15.307], [4.592, 5.328, 16.078], [5.956, 9.891, 22.478], [4.04, 4.347, 14.33], [9.422, 7.481, 17.269], [0.7, 4.269, 18.998], [9.408, 7.543, 19.268], [5.963, 2.877, 21.412], [2.453, 8.221, 23.619], [2.772, 10.385, 18.808], [6.154, 5.469, 18.45], [0.557, 1.332, 21.206], [9.459, 7.315, 21.812], [9.45, 9.885, 22.493], [2.441, 7.818, 19.75], [2.3, 2.5, 19.468], [3.223, 10.702, 16.183], [7.547, 8.368, 15.719], [9.986, 8.645, 13.052], [5.619, 8.069, 17.426], [9.889, 7.173, 14.759], [2.922, 2.796, 14.884], [3.071, 6.922, 12.557], [8.005, 3.818, 15.097], [4.208, 3.859, 21.128], [3.622, 1.8, 11.774], [6.472, 0.389, 15.14], [2.184, 10.134, 14.29], [5.591, 7.172, 15.392], [7.042, 7.515, 12.928], [1.566, 7.196, 15.622], [0.861, 0.543, 19.248], [2.567, 5.678, 14.276], [3.641, 8.228, 15.468], [1.596, 8.154, 13.579]]}, "notes_on_the_results": {"known_limit": "Where our DFT code holds a lanthanide's 4f shell in the core, it uses pslibrary's PAW files with an added f projector. That projector was set by agreement with VASP, so a repeat in VASP isn't wholly independent. "}, "run_times": ["melt and quench of 2 cells with the learned potential PET-MAD, 64 runs (164 atoms): 3,044 to 5,144 s each on 4 vCPUs (AMD EPYC).", "r²SCAN relaxation in our DFT code, 128 runs (164 atoms): 127 to 1,263 s each on 16 vCPUs (AMD EPYC, Intel Xeon).", "HSE06 single point in our DFT code, 4 runs (164 atoms): 567 to 900 s each on 16 vCPUs (AMD EPYC)."]}